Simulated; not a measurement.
{"formula": "Rb3Cu2MgCl9", "space_group": "P-3m1", "property": "band gap", "method": {"name": "HSE06, without phonons or spin–orbit coupling", "program": "dft", "known_error": "In our tests on 44 magnetic insulators of 3d metals, HSE06 missed the measured gap, mostly an edge of absorption, by 0.7 eV on average, and was usually too wide."}, "notes": ["Whether the gap is direct is judged in the zone of the magnetic cell, which is twice as large as the crystal's primitive cell and folds its bands.", "The remaining notes are on the crystal's structure and ground state.", "r²SCAN can choose the wrong magnetic order, or give one to a crystal that really has none."], "caution": "The crystal's structure or ground state is in some doubt; see the notes after the results.", "structure": {"cell": {"a": 6.949, "c": 8.519}, "sites": [["Rb", "1a", 0, 0, 0], ["Rb", "2d", "1/3", "2/3", 0.3355], ["Cu", "2d", "1/3", "2/3", 0.8399], ["Mg", "1b", 0, 0, 0.5], ["Cl", "3e", 0.5, 0, 0], ["Cl", "6i", 0.1688, 0.8312, 0.6714]], "relaxed_in": "r²SCAN", "starting_structure": "a calculated one from the Alexandria database"}, "values": {"band_gap_eV": 1.1, "gap_type": "direct", "least_direct_gap_eV": 1.1, "sizes_of_the_largest_moments_within_atomic_spheres_μB": {"Cu": 0.71}}, "ground_state": {"method": "r²SCAN", "program": "dft", "energy_above_hull_meV_per_atom": 42, "band_gap_eV": 0.21, "magnetic_order": "antiferromagnetic", "kind_of_order_is_decided_in_this_method": false}, "notes_on_the_results": {"notes": ["The remaining notes are on the crystal's structure and ground state.", "The magnetic order is undecided, since the states that were compared may fill their orbitals differently.", "In its magnetic order, a distortion strains the crystal by up to 1.2% and shifts atoms by up to 0.06 Å, which is averaged out in the structure that is given."]}, "run_times": {"this_property": ["HSE06 single point with band energies, 2 runs (30 atoms, 12 k-points, spin-polarised): 95 s (bands at 7 k-points) and 1.7 min (bands at 8 k-points) on 32 vCPUs (Intel Xeon)."]}}